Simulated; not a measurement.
{"material": "amorphous In₀.₇Ti₀.₃O₁.₂N₀.₃ on 4H-SiC", "family": "amorphous insulators on GaN and silicon carbide", "design": {"channel": "4H-SiC", "host": "In", "guest": "Ti", "share": 0.3, "nitrogen": 0.2}, "what": "one cell of amorphous In₀.₇Ti₀.₃O₁.₂N₀.₃", "formula": "In32Ti14N14O55", "method": "Quenched from the melt with the learned potential PET-MAD, which also gave the vibrations, and relaxed with its cell in r²SCAN (our DFT code). The gap with vibrations is from one snapshot, so its difference from the gap at rest is noisy. A gap is at Γ. It passes over one filled level for every 20 anions, and up to as many empty ones that are spread over fewer than ten atoms. The optical permittivity is from r²SCAN in VASP.", "check_against_measurements": {"summary": "Barriers for holes were compared with 18 photoemission values from three groups, mostly of simple oxides on GaN. A change of insulator within one group's values was 0.63 eV off, against 1.03 eV for predicting no change, but among the metal oxides alone it was hardly better than predicting no change. Barriers for electrons failed the same check (1.6 eV off, no better than no change), and oxynitrides, the interface's own dipole and the other properties are unchecked.", "properties": {"barrier for holes": {"bar": "missed, with an error in a change of 0.63 eV, where 0.5 was allowed and predicting no change gives 1.03", "least_change_taken_as_resolved": "0.65 eV"}}, "failed": {"barrier for electrons": "an error in a change of 1.63 eV, against a bar of 0.50 and 1.60 for predicting no change"}}, "known_limit": "Against 12 measured cases on GaN and SiC, ten of this method's conduction edges were within about 0.8 eV, as often high as low. MgO's was about 3 eV too low, and that of an oxide of Al and Ti 1.5 eV too high. So a change in the barrier for electrons between insulators was no better than predicting none.", "caveats": ["By our own rule, a cell is partly crystallised if its cations' strongest Bragg peak is over half a perfect crystal's. Glassy ones have 0.15 to 0.4 of it, and some lie between.", "The hybrid's gaps of these glasses can miss those of real films by about 2 eV either way. Silica's is 9.9 eV against a measured 8.9 (Afanas'ev and Stesmans, 2000), and MgO's barriers on GaN are 2.3 eV for holes and 0.1 for electrons, against a measured 1.2 and 2.8 (Supardan and colleagues, 2019)."], "quench_ps": 14.4, "partly_crystallised": false, "density_g_cm3": 5.799, "optical_permittivity_zz": 5.233, "gap_ev": {"r2scan": 1.769, "hse06": 2.604, "dielectric_dependent_pbe0": 2.852, "dielectric_dependent_pbe0_with_vibrations": 2.779}, "cations": {"In": {"anions_around": 5.031, "median_bond_angstrom": 2.154}, "Ti": {"anions_around": 5.357, "median_bond_angstrom": 1.936}}, "largest_force_left_ev_angstrom": 0.058, "structure_from_learned_potential": {"lattice_angstrom": [[11.643, 0.0, 0.0], [0.0, 11.643, 0.0], [0.0, 0.0, 11.643]], "sites_fractional": [["In", 0.985, 0.995, 0.0795], ["O", 0.1626, 0.3127, 0.6308], ["O", 0.9719, 0.3461, 0.2969], ["O", 0.3102, 0.5999, 0.2735], ["O", 0.7015, 0.4777, 0.1136], ["O", 0.3478, 0.1778, 0.7675], ["In", 0.8937, 0.2356, 0.1819], ["In", 0.8228, 0.4383, 0.7536], ["O", 0.4763, 0.4286, 0.6703], ["Ti", 0.7197, 0.809, 0.0692], ["N", 0.3115, 0.2264, 0.2328], ["O", 0.1783, 0.5658, 0.6235], ["Ti", 0.3946, 0.1855, 0.3799], ["Ti", 0.3892, 0.2286, 0.0846], ["Ti", 0.7757, 0.6208, 0.5393], ["O", 0.2596, 0.2244, 0.9966], ["O", 0.9931, 0.4989, 0.7354], ["Ti", 0.417, 0.6804, 0.2044], ["O", 0.6985, 0.7619, 0.5177], ["O", 0.8459, 0.6002, 0.9272], ["In", 0.3108, 0.4115, 0.2619], ["In", 0.5748, 0.0464, 0.5555], ["N", 0.0514, 0.8059, 0.779], ["O", 0.7499, 0.6103, 0.7198], ["In", 0.5249, 0.9893, 0.9576], ["In", 0.255, 0.075, 0.8873], ["O", 0.468, 0.7877, 0.3206], ["N", 0.8981, 0.8228, 0.082], ["O", 0.4456, 0.3332, 0.4028], ["O", 0.4101, 0.1151, 0.5246], ["O", 0.5528, 0.7345, 0.7702], ["O", 0.8995, 0.0584, 0.9296], ["O", 0.5373, 0.1453, 0.3053], ["O", 0.9334, 0.2578, 0.5002], ["In", 0.8288, 0.8877, 0.5014], ["In", 0.7662, 0.98, 0.8101], ["O", 0.1543, 0.9537, 0.9858], ["O", 0.5428, 0.5888, 0.215], ["O", 0.6457, 0.2144, 0.5667], ["In", 0.3603, 0.5773, 0.69], ["In", 0.98, 0.1882, 0.84], ["O", 0.3911, 0.6238, 0.5218], ["Ti", 0.8385, 0.481, 0.0314], ["O", 0.8515, 0.2581, 0.7444], ["N", 0.7063, 0.2239, 0.1551], ["N", 0.8478, 0.5757, 0.3882], ["In", 0.8518, 0.3975, 0.4257], ["In", 0.4111, 0.337, 0.8085], ["O", 0.7014, 0.0029, 0.4268], ["O", 0.9187, 0.5719, 0.1463], ["In", 0.2488, 0.1486, 0.623], ["In", 0.243, 0.5464, 0.9836], ["In", 0.0988, 0.3127, 0.4567], ["Ti", 0.6709, 0.6655, 0.8438], ["O", 0.5924, 0.9624, 0.7159], ["In", 0.1776, 0.8143, 0.1253], ["N", 0.1051, 0.9433, 0.2344], ["O", 0.9462, 0.3613, 0.0595], ["In", 0.5817, 0.3904, 0.5299], ["In", 0.0378, 0.6634, 0.6702], ["In", 0.6962, 0.5594, 0.2913], ["O", 0.4268, 0.0773, 0.0836], ["In", 0.3081, 0.913, 0.4775], ["O", 0.4061, 0.5884, 0.0514], ["O", 0.7384, 0.7235, 0.2034], ["O", 0.8792, 0.0615, 0.2162], ["O", 0.0641, 0.1732, 0.1183], ["N", 0.2806, 0.4714, 0.8204], ["O", 0.6176, 0.5652, 0.4668], ["N", 0.3829, 0.9338, 0.8585], ["N", 0.0901, 0.3286, 0.8755], ["O", 0.7421, 0.8206, 0.8962], ["N", 0.1496, 0.7006, 0.9857], ["O", 0.1908, 0.7834, 0.4348], ["O", 0.2222, 0.9716, 0.6178], ["O", 0.6814, 0.3692, 0.3562], ["In", 0.1827, 0.1026, 0.256], ["N", 0.1682, 0.457, 0.3767], ["Ti", 0.4632, 0.8575, 0.7303], ["Ti", 0.5948, 0.2896, 0.2512], ["Ti", 0.1112, 0.311, 0.0343], ["O", 0.2085, 0.1726, 0.4347], ["O", 0.3571, 0.8132, 0.1272], ["Ti", 0.0585, 0.8506, 0.3613], ["Ti", 0.5598, 0.5476, 0.043], ["O", 0.6189, 0.6941, 0.0164], ["O", 0.9065, 0.7134, 0.5663], ["O", 0.3418, 0.0094, 0.3293], ["O", 0.7633, 0.4423, 0.5821], ["O", 0.6561, 0.0906, 0.9], ["O", 0.4945, 0.2841, 0.957], ["O", 0.3314, 0.752, 0.7275], ["O", 0.4628, 0.876, 0.5592], ["In", 0.0426, 0.9538, 0.6671], ["In", 0.9689, 0.7371, 0.9334], ["O", 0.4795, 0.3598, 0.1642], ["N", 0.6203, 0.9311, 0.1208], ["Ti", 0.1356, 0.4173, 0.7464], ["N", 0.1828, 0.4335, 0.1135], ["In", 0.231, 0.6086, 0.4496], ["O", 0.1134, 0.0938, 0.7653], ["In", 0.5294, 0.7231, 0.4752], ["In", 0.2234, 0.8153, 0.8591], ["In", 0.0568, 0.5055, 0.2381], ["In", 0.816, 0.1688, 0.5962], ["N", 0.8569, 0.9989, 0.6535], ["O", 0.897, 0.8264, 0.3385], ["O", 0.7703, 0.3815, 0.9163], ["O", 0.0164, 0.9384, 0.4843], ["In", 0.7058, 0.0441, 0.2471], ["Ti", 0.901, 0.7235, 0.2167], ["O", 0.0654, 0.707, 0.2542], ["In", 0.6716, 0.2482, 0.9751], ["In", 0.4565, 0.9398, 0.2136], ["O", 0.5911, 0.528, 0.8916]]}, "structure_after_r2scan": {"lattice_angstrom": [[11.522, -0.15, 0.201], [-0.15, 11.651, 0.327], [0.201, 0.327, 11.577]], "sites_fractional": [["In", 0.9841, 0.9864, 0.0893], ["O", 0.1692, 0.3207, 0.622], ["O", 0.9762, 0.348, 0.304], ["O", 0.2734, 0.674, 0.2353], ["O", 0.6974, 0.4667, 0.1388], ["O", 0.3454, 0.1847, 0.7568], ["In", 0.9094, 0.238, 0.1843], ["In", 0.8132, 0.4364, 0.762], ["O", 0.4704, 0.4311, 0.6627], ["Ti", 0.729, 0.8011, 0.0845], ["N", 0.321, 0.2297, 0.2266], ["O", 0.1638, 0.5661, 0.6064], ["Ti", 0.4027, 0.1894, 0.3701], ["Ti", 0.4027, 0.2247, 0.0743], ["Ti", 0.7652, 0.624, 0.5536], ["O", 0.2733, 0.2274, 0.9854], ["O", 0.9864, 0.4939, 0.7395], ["Ti", 0.4179, 0.6903, 0.1864], ["O", 0.6906, 0.7625, 0.5284], ["O", 0.8489, 0.601, 0.9381], ["In", 0.3384, 0.4187, 0.2509], ["In", 0.5722, 0.0466, 0.5496], ["N", 0.0442, 0.802, 0.7778], ["O", 0.7433, 0.6076, 0.7302], ["In", 0.5087, 0.9588, 0.9694], ["In", 0.2531, 0.0777, 0.8781], ["O", 0.4841, 0.7799, 0.3031], ["N", 0.895, 0.819, 0.0924], ["O", 0.4441, 0.3359, 0.4019], ["O", 0.4072, 0.1121, 0.5186], ["O", 0.5506, 0.7363, 0.797], ["O", 0.888, 0.0586, 0.9444], ["O", 0.5467, 0.1603, 0.2925], ["O", 0.9396, 0.2826, 0.5273], ["In", 0.8226, 0.8958, 0.5035], ["In", 0.759, 0.9718, 0.8144], ["O", 0.1503, 0.9602, 0.9815], ["O", 0.4912, 0.554, 0.2419], ["O", 0.6441, 0.2126, 0.5696], ["In", 0.3484, 0.5732, 0.6636], ["In", 0.9741, 0.185, 0.8439], ["O", 0.3755, 0.6313, 0.4948], ["Ti", 0.8418, 0.4811, 0.0444], ["O", 0.8196, 0.2465, 0.7729], ["N", 0.7257, 0.22, 0.1409], ["N", 0.8308, 0.5824, 0.3894], ["In", 0.8535, 0.407, 0.4295], ["In", 0.4066, 0.3398, 0.81], ["O", 0.6963, 0.0026, 0.4208], ["O", 0.9249, 0.573, 0.1551], ["In", 0.2456, 0.1529, 0.6172], ["In", 0.251, 0.5591, 0.9679], ["In", 0.1073, 0.3207, 0.4486], ["Ti", 0.6696, 0.6653, 0.861], ["O", 0.5962, 0.9532, 0.7069], ["In", 0.2052, 0.8261, 0.1146], ["N", 0.1169, 0.9358, 0.2293], ["O", 0.9632, 0.3752, 0.0643], ["In", 0.5774, 0.3821, 0.5293], ["In", 0.0315, 0.6634, 0.6711], ["In", 0.6642, 0.5552, 0.3018], ["O", 0.4312, 0.0737, 0.0837], ["In", 0.3041, 0.917, 0.4894], ["O", 0.4088, 0.594, 0.0469], ["O", 0.725, 0.714, 0.2246], ["O", 0.8948, 0.0646, 0.2311], ["O", 0.0755, 0.1777, 0.1179], ["N", 0.2754, 0.4733, 0.811], ["O", 0.6079, 0.5658, 0.4774], ["N", 0.3781, 0.9333, 0.8455], ["N", 0.0908, 0.3194, 0.8692], ["O", 0.7406, 0.812, 0.905], ["N", 0.1584, 0.7101, 0.9865], ["O", 0.1808, 0.7948, 0.4509], ["O", 0.22, 0.9709, 0.632], ["O", 0.6869, 0.3644, 0.3569], ["In", 0.19, 0.0994, 0.2558], ["N", 0.1887, 0.4632, 0.3548], ["Ti", 0.4652, 0.8527, 0.7308], ["Ti", 0.6224, 0.3015, 0.2266], ["Ti", 0.1281, 0.3099, 0.0255], ["O", 0.2034, 0.1718, 0.4314], ["O", 0.3948, 0.8371, 0.0975], ["Ti", 0.0521, 0.8499, 0.3636], ["Ti", 0.5542, 0.5245, 0.0498], ["O", 0.6275, 0.6713, 0.0363], ["O", 0.9, 0.711, 0.5658], ["O", 0.3471, 0.008, 0.3319], ["O", 0.7578, 0.4435, 0.5888], ["O", 0.64, 0.0696, 0.8983], ["O", 0.5078, 0.2707, 0.9409], ["O", 0.3356, 0.7431, 0.7166], ["O", 0.465, 0.8765, 0.5532], ["In", 0.035, 0.956, 0.6654], ["In", 0.9739, 0.7391, 0.9506], ["O", 0.4958, 0.3604, 0.1374], ["N", 0.6345, 0.9291, 0.126], ["Ti", 0.1319, 0.4174, 0.7375], ["N", 0.2033, 0.4321, 0.0997], ["In", 0.2123, 0.6237, 0.4236], ["O", 0.1026, 0.0976, 0.7577], ["In", 0.5253, 0.728, 0.4689], ["In", 0.2203, 0.8201, 0.8369], ["In", 0.0732, 0.4979, 0.2159], ["In", 0.8134, 0.1764, 0.6096], ["N", 0.8525, 0.0021, 0.6552], ["O", 0.8878, 0.8324, 0.3422], ["O", 0.7729, 0.3855, 0.9344], ["O", 0.0114, 0.9432, 0.4826], ["In", 0.7174, 0.0438, 0.2394], ["Ti", 0.8883, 0.6933, 0.2677], ["O", 0.0486, 0.693, 0.3049], ["In", 0.6894, 0.2251, 0.9524], ["In", 0.4723, 0.9463, 0.2249], ["O", 0.5844, 0.5165, 0.9011]]}, "run_times": ["r²SCAN and HSE06 on the channel's crystal in our DFT code (8 atoms): 8 s on 16 vCPUs (Intel Xeon).", "melt, quench and vibrations of the glass with PET-MAD, 6 runs (115 atoms): 1,925 to 2,757 s each on 4 vCPUs (AMD EPYC).", "r²SCAN relaxation of the glass in our DFT code, 6 runs (115 atoms): 213 to 1,446 s each on 16 vCPUs (AMD EPYC, Intel Xeon).", "levels of the glass in our DFT code, once with HSE06 and twice with dielectric-dependent PBE0, 6 runs (115 atoms): 606 to 698 s each on 16 vCPUs (Intel Xeon).", "melt and quench of the insulator on the channel with PET-MAD, 10 runs (289 atoms): 1,026 to 1,670 s each on 16 vCPUs (AMD EPYC).", "r²SCAN relaxation of the stack in our DFT code, 10 runs (385 atoms): 183 to 793 s each on 16 vCPUs (AMD EPYC, Intel Xeon)."]}